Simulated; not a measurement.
{"reaction": "In(NMe2)3 + HF → InF(NMe2)2 + HNMe2", "what": "Exchange of NMe2 in tris(dimethylamido)indium with HF, in the gas", "ligands": {"NMe2": "dimethylamido"}, "about": "Each species is calculated as one uncharged molecule in vacuum, in its lowest form found, whatever its form in a real solid, liquid or vapour. Molecules are chosen to fill series, and some have never been made.", "series": ["Exchange of NMe2 in M(NMe2)3 with HF, in the gas", "Exchange of X in InX3 with HF, in the gas", "Exchange of NMe2 in In(NMe2)3 with a co-reactant, in the gas"], "method": {"program": "The DFT code, in Gaussian basis sets, with all electrons and scalar relativity (X2C).", "structures": "Shapes, conformers and spins were searched with the learned potential OrbMol-v2. The lowest few of each spin were then relaxed in PBE0-D3(BJ), which also gave the harmonic vibrations. That used x2c-TZVPPall on C and H, and the energies' basis on other atoms.", "energies": "Single points on those structures, each with a search for lower electronic states, in x2c-TZVPPall (quadruple zeta from K on) with added diffuse functions, and with no counterpoise correction. Open shells are unrestricted, and so is a singlet where that lowers it. Each species has the spin that is lowest in ωB97M-V, which is the main method. ωB97M(2) is a double hybrid.", "CCSD(T)": "On restricted Hartree–Fock orbitals, in x2c-TZVPPall, plus MP2's change on going to x2c-QZVPPall with added diffuse functions. Hf to Hg instead have cc-pwCVTZ-PP and cc-pwCVQZ-PP, with core potentials. The valence is correlated, with any shells just under it, and the rest is frozen. It isn't extrapolated to a complete basis.", "thermal_terms": "An ideal gas at 1 bar, of rigid rotors with PBE0-D3(BJ)'s unscaled harmonic vibrations. The entropy of modes under about 100 cm⁻¹ is damped by Grimme's formula. Only one conformer counts, so entropies and free energies of floppy molecules are rough. All the methods share these terms, and the spin–orbit shift.", "charges_and_bond_orders": "Intrinsic charges and spin populations come from the DFT code's own form of intrinsic atomic orbitals, and bond orders are Wiberg–Mayer indices in similar orbitals.", "spin_orbit_coupling": "Its shift is that of self-consistent two-component PBE0, in a triple-zeta basis with spin–orbit core potentials on heavy atoms. A light degenerate radical has its first-order lowering instead, and a free F, Cl or Br atom has its hydride's shift plus that lowering (an atom's from the DFT code's built-in PBE atom)."}, "check_against_measurements": "This reaction counts as unchecked, as the check had too few cases like it. On 30 measured exchange enthalpies (nearly all the mean, per ligand, of replacing all of a centre's halides, methyls or hydrides with HF or water), ωB97M-V is off by a mean of 5 kJ/mol (11%), and passes the marks that were set beforehand.", "check_of_the_search": "Of 139 random reactions that were searched again, with 2.5 times the effort and other random starts, 0 of 263 species and 2 of 32 saddles came out over 4 kJ/mol lower. The largest fall in a barrier was 41 kJ/mol (13%). The reaction enthalpies moved by a mean of 0.1 kJ/mol (0.04%). That leaves out 1 whose repeat hadn't ended.", "products_less_reactants": {"enthalpy_at_298_K_kJ_per_mol": {"ωB97M-V": -69.6, "PBE0-D3(BJ)": -67.0, "r²SCAN-D4": -75.9, "ωB97M(2)": -68.2, "CCSD(T)": -60.2}, "agreement": "The 5 values agree on its sign. They span 16 kJ/mol, or 23% of ωB97M-V's.", "its_parts_kJ_per_mol": {"ωB97M-V electronic energy": -75.8, "spin–orbit shift": 0.1, "PBE0-D3(BJ) zero-point energy": 10.4, "heating to 298 K": -4.4}, "PBE0-D3(BJ)_entropy_at_298_K_J_per_mol_K": 36, "ωB97M-V_Gibbs_energy_at_1_bar_kJ_per_mol": {"298 K": -80, "500 K": -88, "700 K": -96}, "D3(BJ)_dispersion's_part_of_PBE0's_value_kJ_per_mol": 11.8}, "barrier": {"path": "One step, in the reactant's spin, in which one molecule of the co-reactant binds to the centre, and passes a hydrogen to the leaving ligand's donor atom. No other mechanism was searched, and one may be faster. Any complex of the two reactants isn't calculated here. Where a Lewis acid meets a base such as NH3 or H2O, the barrier from their complex can be higher by 100 kJ/mol or more.", "no_result": "The search ended on a saddle point, at -18 kJ/mol from the separate reactants in ωB97M-V's enthalpy, but there the moving hydrogen is 3.4 Å from the N that it leaves or joins, with almost no bond to it. So that is the top of a whole molecule's turning or parting, and isn't taken as this step's barrier. The transfer itself may have no saddle, or one that was missed."}, "species": [{"species": "In(NMe2)3", "name": "tris(dimethylamido)indium", "formula": "C6H18InN3", "spin": "singlet", "starts_relaxed": {"by the learned potential": 32, "by DFT, until clearly higher": 1}, "in_PBE0-D3(BJ)": {"bonds_to_the_centre": [{"ligand": "NMe2", "count": 3, "distances_Å": {"In–N": 2.021}, "bond_order": 0.87, "relaxed_force_constant_N_per_m": 252, "ligand's_intrinsic_charge_e": -0.35}], "angles_degrees": {"N–In–N": [120]}, "centre's_charge_e": {"intrinsic": 1.05, "Bader": 1.61}, "dipole_moment_D": 0.61, "highest_filled_level_eV": -5.65, "orbital_gap_eV": 4.82, "zero_point_energy_kJ_per_mol": 639.2, "entropy_at_298_K_J_per_mol_K": 523, "strongest_harmonic_infrared_bands_[cm⁻¹,km/mol]": [[1002, 359], [1242, 209], [2948, 750], [2982, 362], [3100, 131]], "atoms_Å": "In 0.000 0.000 0.000; C -2.950 -0.633 -0.400; N -1.736 -0.996 0.280; C -1.970 -1.857 1.408; H -3.485 -1.529 -0.749; H -3.651 -0.075 0.242; H -2.742 -0.019 -1.278; H -1.037 -2.119 1.909; H -2.451 -2.797 1.095; H -2.631 -1.398 2.161; C 1.824 -2.229 0.982; N 1.746 -0.865 0.533; C 2.930 -0.112 0.848; H 2.691 -2.739 0.536; H 1.933 -2.315 2.076; H 0.935 -2.792 0.691; H 3.818 -0.553 0.369; H 3.135 -0.078 1.930; H 2.849 0.919 0.499; C -1.065 2.628 -1.130; N 0.019 1.682 -1.119; C 1.229 2.224 -1.675; H -0.836 3.541 -0.557; H -1.301 2.947 -2.156; H -1.973 2.196 -0.705; H 1.068 2.561 -2.710; H 1.608 3.093 -1.113; H 2.022 1.474 -1.701"}}, {"species": "HF", "name": "hydrogen fluoride", "formula": "HF", "smiles": "F", "spin": "singlet"}, {"species": "InF(NMe2)2", "name": "bis(dimethylamido)fluoroindium", "formula": "C4H12FInN2", "spin": "singlet", "starts_relaxed": {"by the learned potential": 32, "by DFT, until clearly higher": 1}, "in_PBE0-D3(BJ)": {"bonds_to_the_centre": [{"ligand": "F", "count": 1, "distances_Å": {"In–F": 1.966}, "bond_order": 0.59, "relaxed_force_constant_N_per_m": 297, "ligand's_intrinsic_charge_e": -0.63}, {"ligand": "NMe2", "count": 2, "distances_Å": {"In–N": 1.997}, "bond_order": 0.91, "relaxed_force_constant_N_per_m": 265, "ligand's_intrinsic_charge_e": -0.31}], "angles_degrees": {"F–In–N": [111], "N–In–N": [137]}, "centre's_charge_e": {"intrinsic": 1.25, "Bader": 1.71}, "dipole_moment_D": 3.24, "highest_filled_level_eV": -6.05, "orbital_gap_eV": 4.7, "zero_point_energy_kJ_per_mol": 431.4, "entropy_at_298_K_J_per_mol_K": 461, "strongest_harmonic_infrared_bands_[cm⁻¹,km/mol]": [[565, 88], [1003, 218], [1241, 125], [2967, 490], [3005, 189]], "atoms_Å": "In 0.000 0.000 0.000; F -1.196 0.562 -1.455; C -2.465 -0.685 1.555; N -1.029 -0.812 1.507; C -0.446 -1.145 2.780; H -2.865 -0.423 0.575; H -2.796 0.083 2.271; H -2.923 -1.635 1.863; H -0.855 -2.095 3.152; H 0.636 -1.267 2.703; H -0.643 -0.385 3.552; C 2.280 0.785 -1.777; N 1.914 0.111 -0.555; C 3.020 -0.062 0.351; H 3.035 0.203 -2.324; H 1.414 0.904 -2.429; H 2.706 1.782 -1.594; H 3.820 -0.647 -0.124; H 2.717 -0.601 1.252; H 3.464 0.894 0.668"}}, {"species": "HNMe2", "name": "dimethylamine", "formula": "C2H7N", "smiles": "CNC", "spin": "singlet"}], "run_times": ["search over shapes, conformers and spins, with the learned potential OrbMol-v2, 4 runs (2 to 28 atoms): 10 to 223 s each on 4 vCPUs (AMD EPYC).", "PBE0-D3(BJ) relaxations and vibrations, in the DFT code (28 atoms): 216 s on 16 vCPUs (AMD EPYC).", "single points in four functionals, with PBE0's charges and bond orders, in the DFT code, 2 runs (28 to 30 atoms): 156 to 188 s each on 16 vCPUs (AMD EPYC).", "PBE0-D3(BJ) relaxations and vibrations, in the DFT code, 2 runs (2 to 10 atoms): 4 to 17 s each on 4 vCPUs (AMD EPYC).", "single points in four functionals, with PBE0's charges and bond orders, in the DFT code, 2 runs (2 to 10 atoms): 9 to 28 s each on 4 vCPUs (AMD EPYC).", "PBE0-D3(BJ) relaxations and vibrations, in the DFT code (20 atoms): 242 s on 8 vCPUs (AMD EPYC).", "single points in four functionals, with PBE0's charges and bond orders, in the DFT code (20 atoms): 148 s on 8 vCPUs (AMD EPYC).", "PBE0 single points without and with spin–orbit coupling, in the DFT code, 3 runs (20 to 30 atoms): 16 to 44 s each on 8 vCPUs (AMD EPYC).", "CCSD(T) in a triple-zeta basis, and MP2 in a quadruple-zeta one, in the DFT code, 2 runs (28 to 30 atoms): 35 to 51 s each on one H200.", "PBE0 single points without and with spin–orbit coupling, in the DFT code, 2 runs (2 to 10 atoms): 3 to 4 s each on 4 vCPUs (AMD EPYC).", "CCSD(T) in a triple-zeta basis, and MP2 in a quadruple-zeta one, in the DFT code (2 atoms): 3 s on 4 vCPUs (AMD EPYC).", "CCSD(T) in a triple-zeta basis, and MP2 in a quadruple-zeta one, in the DFT code (20 atoms): 276 s on 32 vCPUs (AMD EPYC).", "CCSD(T) in a triple-zeta basis, and MP2 in a quadruple-zeta one, in the DFT code (10 atoms): 11 s on 8 vCPUs (AMD EPYC).", "search for the saddle point, with the learned potential OrbMol-v2 (30 atoms): 1,523 s on 4 vCPUs (AMD EPYC).", "PBE0-D3(BJ) saddle search and vibrations, in the DFT code (30 atoms): 214 s on 16 vCPUs (AMD EPYC)."]}